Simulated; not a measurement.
{"formula": "Y3CuSe2", "space_group": "C2/m", "property": "optical response and colour of a metal", "method": {"name": "r²SCAN", "program": "dft", "known_error": "In our tests on 21 metals, its reflectance near 633 nm missed the measured one by 4 percentage points in the median, but by 19 to 28 in copper, TiN and AuAl₂, and in an earlier test by 38 in VN."}, "notes": ["The spectrum is that of independent particles, without local fields or spin–orbit coupling. The free electrons' damping isn't calculated, but taken as 0.1 eV. The transitions between bands are smeared by 0.1 eV, and their lifetimes, which would smooth peaks and dips, are left out.", "A reflectance is a flat surface's at normal incidence, and the colour is that of its mirror reflection in daylight. They and ε are means over polarisations. The film is free-standing and has that mean ε, and the sunlight is AM1.5G. The sphere is far smaller than the wavelength, and a value for a range is a mean over photon energy. The dip is the lowest clear local minimum from 390 to 750 nm, and its place is only rough.", "The lowest plasmon is taken as the first energy at which ε₁ rises through zero with an ε₂ under 2, or under 5 if that zero is sharp. The strongest peak of energy loss can lie far higher. Over 8 eV ε₁ often grazes zero, so the plasmon can be many eV wide, and another zero could have counted. Its energy hasn't been tested against measurement."], "structure": {"cell": {"a": 6.933, "b": 12.089, "c": 7.224, "beta": 108.91}, "sites": [["Y", "4i", 0.2602, 0, 0.759], ["Y", "8j", 0.2491, 0.3299, 0.7588], ["Cu", "4g", 0, 0.332, 0], ["Se", "2a", 0, 0, 0], ["Se", "2d", 0, 0.5, 0.5], ["Se", "4h", 0, 0.1617, 0.5]], "relaxed_in": "r²SCAN", "starting_structure": "a calculated one from the Alexandria database"}, "values": {"unscreened_plasma_energy_of_free_electrons_eV": 2.21, "least_unscreened_plasma_energy_over_polarisations_eV": 1.89, "polarisation_of_plasmon_and_onset": "in the direction in which the crystal conducts best", "lowest_plasmon_eV": 15.13, "interband_onset_eV": null, "reflectance_percent": {"450 nm": 24, "550 nm": 30, "633 nm": 37, "650 nm": 39}, "permittivity_at_633_nm": {"ε1": -0.4, "ε2": 6.9}, "dip_in_reflectance": {"wavelength_nm": 440, "reflectance_percent": 23}, "interband_ε2": {"0.5 eV": 52, "0.75 eV": 41, "1 eV": 23, "1.25 eV": 14, "1.5 eV": 11, "2 eV": 6.7, "3 eV": 5.4, "5 eV": 5.7}, "plasmonic_quality_−ε1/ε2_at_633_nm": 0.06, "colour_CIELAB": {"L*": 62, "a*": 5, "b*": 9, "C*": 11}, "sunlight_absorbed_by_an_opaque_piece_percent": 54, "daylight_through_a_10_nm_film_percent": 56, "width_of_hyperbolic_range_eV": 0.0, "absorption_of_a_small_sphere_in_water_um2_per_um3": {"400 to 700 nm": 23, "700 to 1350 nm": 11}, "mean_interband_ε2_from_800_to_2500_nm": 26}, "ground_state": {"method": "r²SCAN", "program": "dft", "energy_above_hull_meV_per_atom": 51, "magnetic_order": "none"}, "notes_on_the_results": {"notes": ["The free electrons' plasma energy is 2.21 eV (2.4 along b, 2.4 at 9° from a and 1.9 nearly perpendicular to the ab plane). The plasmon is given for light polarised in the direction in which the crystal conducts best. That polarisation's ε₁ first rises through zero at 2.04 eV, but with an ε₂ of 7.3 that is too damped to count as a plasmon. The lowest zero that is sharp, or has little loss, is the plasmon at 15.13 eV.", "Up to 8 eV, the mean ε₂ of the transitions between bands has local peaks of 8.1 at 3.5 eV and 7.4 at 6.2 eV. For light polarised in the direction in which the crystal conducts best, the ε₂ of the transitions between bands is already over 1 at 0.3 eV, the lowest energy that is looked at, so no onset is given. A clear window, in which it stays under 1 just above the plasmon, is looked for only where the plasmon lies under 5 eV.", "At 633 nm, by axis, ε is −1.1 + 6.3i at 31° from c, −0.32 + 7.8i along b and 0.24 + 6.6i at 12° from a. Depending on the polarisation, the reflectance runs from 35 to 39%, a contrast of 4 points.", "Between 0.5 and 5 eV, a small sphere of it in water absorbs with its most prominent peak at 2.16 eV, where its cross-section for each volume is 26 μm² per μm³ and ε is 0.06 + 5.7i for the polarisation that absorbs most. By 5 eV that cross-section has risen further, to 41. The sphere's plasmon needs ε₁ near −3.5 and a small ε₂.", "From 0.37 eV to 0.80 eV, ε₁ is negative for one polarisation and positive for another, and that is the widest of several such stretches. But to count as hyperbolic it has to be larger in size than ε₂ in both, and no such range is 0.05 eV wide. Within that stretch it comes nearest at 0.62 eV, where ε is −19 + 57i along a and 14 + 44i perpendicular to the ab plane."]}, "run_times": {"this_property": ["r²SCAN single point with independent-particle optics (12 atoms, 240 k-points, 195 bands, k·p interpolation between the k-points): 65 s on 16 vCPUs (AMD EPYC)."]}}